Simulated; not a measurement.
{"formula": "Ca4In2N", "space_group": "I4_1/amd", "property": "relaxed structure and formation energy", "method": {"name": "r²SCAN", "program": "dft", "known_error": "On alloys and other crystals with few anions or none in our tests, it missed measured formation enthalpies by 0.05 eV per atom and volumes by 1.5% on average."}, "notes": ["A learned potential took the relaxation's first steps, and DFT finished it. No distortion of lower symmetry was looked for, except any that an order of spins or orbitals brings, so the crystal may be unstable against one.", "The hull is built from a list of measured and predicted phases of these elements, in the same method. Most of those were relaxed by a learned potential and then loosely by DFT, which in a few left the potential's cell as it was.", "The states at the Fermi level are averaged over about 0.1 eV.", "A label such as Ca1 counts that element's sites, in the structure's order.", "The formation energy is relative to fcc Ca, tetragonal In and N₂ molecules.", "Our list of phases has no other structure of this formula, so none was compared."], "structure": {"origin_choice": 2, "cell": {"a": 4.9, "c": 28.977}, "sites": [["Ca", "8e", 0, 0.25, 0.1243], ["Ca", "8e", 0, 0.25, 0.7939], ["In", "8e", 0, 0.25, 0.2847], ["N", "4a", 0, 0.75, 0.125]], "relaxed_in": "r²SCAN", "before_relaxation": {"source": "a calculated one from the Materials Project", "space_group": "I4_1/amd", "origin_choice": 2, "cell": {"a": 4.935, "c": 29.154}, "sites": [["Ca", "8e", 0, 0.25, 0.1242], ["Ca", "8e", 0, 0.25, 0.7938], ["In", "8e", 0, 0.25, 0.2845], ["N", "4a", 0, 0.75, 0.125]]}}, "values": {"formation_energy_eV_per_atom": -0.797, "energy_above_hull_meV_per_atom": 0, "cohesive_energy_eV_per_atom": 3.36, "band_gap_eV": 0.0, "states_at_fermi_level_per_eV_per_atom": 0.28, "unenhanced_sommerfeld_coefficient_mJ_per_K2_per_mol_of_atoms": 0.66, "density_g_per_cm3": 3.86, "volume_Å3_per_atom": 24.85, "magnetic_order": "none", "dimensions_of_bonding": 3, "is_polar": false, "nearest_neighbours_Å": {"Ca–N": 2.35, "In–In": 3.17}, "neighbours": {"Ca1": "2 N at 2.45 Å (179° apart), 8 Ca (2 at 3.38, 2 at 3.41 and 4 at 3.47 Å) and 4 In (2 at 3.57 and 2 at 3.60 Å)", "Ca2": "1 N at 2.35 Å, 6 In (2 at 3.34 and 4 at 3.48 Å) and 4 Ca (2 at 3.38 and 2 at 3.41 Å)", "In": "2 In at 3.17 Å and 10 Ca at 3.34 to 3.60 Å [cuboctahedron]", "N": "6 Ca (2 at 2.35 and 4 at 2.45 Å) [NCa₆ octahedron]"}, "lowest_mixture_of_other_formulas": [{"formula": "Ca7In3N2", "space_group": "Cmmm", "share_of_atoms": 0.857, "formation_energy_eV_per_atom": -0.791, "structure_is_by_analogy": true}, {"formula": "CaIn", "space_group": "I4/mmm", "share_of_atoms": 0.143, "formation_energy_eV_per_atom": -0.586, "structure_is_from": "the Materials Project"}], "energy_above_that_mixture_meV_per_atom": -36}, "measured": ["Measured on Ca4In2N (tetragonal): density 3.82 g/cm³ (X-ray density from lattice parameters)."], "notes_on_the_results": {"notes": ["The relaxed crystal is itself among the listed phases, one from the Materials Project, and the Materials Project or the COD lists a sample in its space group.", "No moments survive from a start with parallel spins.", "Its electrons could fill whole bands, but these overlap the next by at least 1.84 eV."]}, "run_times": {"relaxation_and_ground_state": ["r²SCAN single point, 4 runs (14 atoms): from 7 s (100 k-points, light settings) to 23 s (256 k-points) on 4 vCPUs, summing to 73 s.", "r²SCAN relaxation (14 atoms, 128 k-points, 5 steps): 27 s on 16 vCPUs (Intel Xeon).", "r²SCAN single point with band energies (14 atoms, 128 k-points, bands at 91 k-points): 12 s on 16 vCPUs (AMD EPYC).", "Together these used 15 vCPU-minutes."]}}